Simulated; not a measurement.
{"formula": "C14H8N2", "space_group": "C2/c", "property": "refractive index and optical absorption", "method": {"name": "r²SCAN+rVV10 by independent particles, moved to HSE06's gap, without excitons, local fields, phonons or spin–orbit coupling", "program": "dft", "known_error": "In our tests on three crystals of molecules or rare-gas atoms the refractive index was 6 to 9% too high, partly because their relaxed cells are denser than the measured ones."}, "notes": ["Local fields, which are strong in a molecule or a molecular ion, would lower the index most along its bonds, and can halve the birefringence.", "The onsets rest on HSE06's gap, which is too narrow in such crystals, and leave out excitons, which lower a real edge and so take back much of that error, or reverse it. In our two tests, that gap lay 0.3 and 0.4 eV above the measured edge of absorption.", "Coordinates of k are in the reciprocal axes of the conventional cell.", "The remaining notes are on the crystal's structure and ground state.", "In a crystal of molecules, the gap in r²SCAN+rVV10 was typically 35 to 45% narrower than by G₀W₀ in our tests."], "structure": {"cell": {"a": 15.629, "b": 3.778, "c": 16.527, "beta": 102.43}, "sites": [["C", "8f", 0.03, 0.2583, 0.1099], ["C", "8f", 0.0412, 0.4908, 0.7819], ["C", "8f", 0.0444, 0.396, 0.3641], ["C", "8f", 0.1194, 0.3714, 0.7633], ["C", "8f", 0.1229, 0.4019, 0.424], ["C", "8f", 0.1971, 0.366, 0.8229], ["C", "8f", 0.1992, 0.4801, 0.9032], ["H", "8f", 0.119, 0.2741, 0.7016], ["H", "8f", 0.1222, 0.3107, 0.486], ["H", "8f", 0.2566, 0.2698, 0.8069], ["H", "8f", 0.2603, 0.4747, 0.9487], ["N", "8f", 0.0879, 0.1389, 0.0856]], "relaxed_in": "r²SCAN+rVV10", "starting_structure": "a measured one from the Crystallography Open Database"}, "values": {"refractive_index_at_long_wavelengths": 1.9, "electronic_permittivity": 3.6, "refractive_index_at_589_nm": 1.98, "refractive_index_at_589_nm_by_polarisation": {"along b": 1.65, "perpendicular to the ab plane": 2.03, "along a": 2.21}, "birefringence_at_long_wavelengths": 0.483, "birefringence_at_589_nm": 0.552, "abbe_number": 15, "onset_of_direct_absorption_at_1_per_μm_eV": 3.87, "onset_above_band_gap_eV": 0.21, "onset_of_direct_absorption_at_10_per_μm_eV": 3.91, "direct_absorption_at_589_nm_per_μm": 0, "efficiency_of_an_ideal_solar_cell_0.5_μm_thick_by_direct_absorption_percent": 0.1}, "ground_state": {"method": "r²SCAN+rVV10", "program": "dft", "energy_above_hull_meV_per_atom": 256, "magnetic_order": "none"}, "notes_on_the_results": {"notes": ["Every transition is moved up by 0.68 eV, which makes the least direct gap 3.87 eV, as in HSE06. The band gap in HSE06 is 3.66 eV, and without phonons nothing is absorbed between the two.", "The transition across r²SCAN+rVV10's least direct gap, at the zone-boundary point k = (1, 0, 0), is forbidden or nearly so: its Kane energy 2|p|²/m is under 0.01 eV. The first transition at that point whose mean Kane energy is 1 eV or more lies 0.06 eV higher. But absorption is strong just above that gap, so the transition across the least direct gap doesn't describe the edge.", "Some polarisation reaches 1 per μm at 3.87 eV, and at 4.46 eV all of them do, a spread of 0.59 eV. The first polarisation lies at 26° from c and the last along b, 90° apart.", "Up to 11 eV, the mean ε₂, smoothed by 0.1 eV, has 6 peaks, of which the lowest in energy and the most prominent are 7.3 at 4.8 eV, 6.0 at 5.4 eV, 3.2 at 6.6 eV and 2.8 at 8.9 eV.", "The remaining notes are on the crystal's structure and ground state.", "Its volume ends 6% smaller than in the measured structure from which it began. The calculation leaves out thermal and zero-point expansion."]}, "run_times": {"this_property": ["HSE06 single point with band energies (48 atoms, 24 k-points, bands at 4 k-points): 47 s on 16 vCPUs (Intel Xeon).", "r²SCAN+rVV10 single point with independent-particle optics (48 atoms, 48 k-points, 24-point k-mesh for the optics, 190 bands, k·p interpolation between the k-points): 31 s on 16 vCPUs (Intel Xeon).", "r²SCAN+rVV10 single point with independent-particle optics (48 atoms, 48 k-points, 1 k-point for the optics, 68 empty bands): 18 s on 16 vCPUs (Intel Xeon).", "Together these used 26 vCPU-minutes."]}}